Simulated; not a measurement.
{"formula": "V2O3", "space_group": "R-3c", "property": "the elastic constants, and the bulk, shear and Young's moduli", "method": {"name": "small strains, starting from the crystal as relaxed in optB86b-vdW", "program": "VASP 6.6.1", "run_in": "optB86b-vdW", "as_run": ["VASP strained the relaxed crystal, in optB86b-vdW."], "in_general": "The cell is strained slightly along each independent direction, its atoms are relaxed, and the elastic constants are read from the stresses, in the ground state's own method and magnetic order. The moduli are Hill's means for a dense polycrystal at 0 K. They say how a perfect crystal gives at first, and nothing of when it yields or breaks. Our DFT code, VASP or ABINIT gives the forces and stresses, and our own scripts fit the constants to them. Outside our DFT code they also relax the atoms, and they correct VASP's stress for its cutoff.", "caveats": ["The ground state's runs didn't search the filling of the open d or f shell, so a state of lower energy, perhaps with a gap, may have been missed."]}, "notes": ["VASP strained the relaxed crystal, in optB86b-vdW."], "values": {"bulk_modulus_in_GPa": 215, "shear_modulus_in_GPa": 98, "Young's_modulus_in_GPa": 255}, "structure": {"cell": {"a": 4.848, "c": 14.232}, "sites": [["V", "12c", 0, 0, 0.1578], ["O", "18e", 0.3221, 0, 0.25]], "relaxed_in": "optB86b-vdW", "starting_structure": "a measured one from the Crystallography Open Database"}, "notes_on_the_results": {"notes": ["Elastic constants in GPa (atoms relaxed under strains of about 2%, x along a and y in the plane of a and b, averaged over magnetic domains): C₁₁ = 305, C₁₂ = 134, C₁₃ = 182, C₃₃ = 357, C₄₄ = 137, C₁₄ = −20.6.", "A polycrystal, by Hill's mean: bulk modulus 215 GPa, shear modulus 98.1 GPa, Young's modulus 255 GPa, Poisson's ratio 0.30."]}, "run_times": {"this_calculation": ["The learned potential PET-OMat, finite-difference Hessian to precondition DFT's relaxation, 9 runs (20 atoms): 10 to 14 s each on 4 vCPUs (AMD EPYC), summing to 1.9 min.", "VASP, optB86b-vdW relaxation in a fixed cell for the elastic constants, 9 runs (20 atoms, 770 k-points, spin-polarised): from 33 min (2 steps) to 7.4 h (6 steps) on 32 vCPUs, summing to 27 h.", "Together these used 855 vCPU-hours."]}}